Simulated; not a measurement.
{"material": "amorphous C₈₃N₉Si₈ at 2.709 g/cm³", "family": "covalent amorphous films", "design": {"base": "C", "second": "N", "second_percent": 9, "third": "Si", "third_percent": 8, "fourth": null, "fourth_percent": 0, "packing": 81}, "nominal_atomic_percent": {"C": 83.0, "N": 9.0, "Si": 8.0}, "method": "One cell of this glass, which learned potentials quenched from the melt and DFT then relaxed. One cell's values scatter about the glass's. Springs hindered gas molecules from forming while it was hot, and where there is Si they also hinder any O from bonding to C or H. The density is an input. So fast a quench leaves far more dangling bonds than a real film has, and the composition may really crystallise or unmix. VASP then calculated the cells in r²SCAN+rVV10 at one k-point, without spin. A cell counts as relaxed if no force is over 0.15 eV/Å. A learned potential proposes how the ions follow a strain or a field, and directions in which it slides are pinned. That can leave one cell's modulus a fifth too high. The moduli are Voigt's averages, an upper bound. Neighbours are counted within 0.4 Å of the sum of their covalent radii but not across four-membered rings, and their means are over the atoms other than hydrogen. The mean bond length averages each kind of bond's median, and leaves out bonds to hydrogen. The formation energy is from the elements' crystals and molecules, whose runs had their own cutoff and k-meshes, with no correction. The electrons' responses are plain r²SCAN's. The spectrum is of independent electrons on a finer mesh, with the empty bands raised by HSE06's shift. The index is at 633 nm, from ε∞ in a finite field, with that spectrum's dispersion. A defect's absorption can pull a cell's index below √ε∞.", "check_against_measurements": {"summary": "Against measurements on deposited films, at their measured densities, this method's mean error, and its root-mean-square error in a change, were: Young's modulus 15% high and 31% (9 cases, and 4 with no value); index 31% high and 76% (10 cases, and 7 with no value); dielectric constant κ 4% low and 23% (13 cases, and 1 with no value). Over amorphous materials of all sorts, they were 1% high and 2% for 50 bond lengths, and 1% high and 13% for 53 coordination numbers. The index did no better than predicting no change. No formation energy or thermal conductivity was compared.", "properties": {"Young's modulus": {"bar": "missed, with an error in a change of 31%, against a bar of 22% and 143% for predicting no change", "least_change_taken_as_resolved": "37%"}, "dielectric constant κ": {"bar": "missed, with an error in a change of 23%, against a bar of 15% and 40% for predicting no change", "least_change_taken_as_resolved": "27%"}, "mean bond length": {"bar": "missed, with an error in a change of 2.7% among films, against a bar of 2% and 22% for predicting no change", "least_change_taken_as_resolved": "4%"}, "mean coordination number": {"bar": "missed, with an error in a change of 13% (15% among films), against a bar of 10% and 69% for predicting no change", "least_change_taken_as_resolved": "17%"}}, "failed": {"refractive index": "an error in a change of 76%, against a bar of 3.5% and 18% for predicting no change"}}, "atoms_in_the_cell": {"C": 81, "N": 8, "Si": 8}, "density_g_per_cm3": 2.709, "youngs_modulus_gpa": 342.231, "mean_coordination": 3.299, "mean_bond_length_angstrom": 1.534, "formation_energy_ev_per_atom": 0.425, "pressure_gpa": 1.062, "bulk_modulus_gpa": 215.688, "shear_modulus_gpa": 138.493, "failures": [], "structure_from_the_learned_potential": {"cubic_cell_side_angstrom": 9.294, "positions_angstrom": {"C": [[6.096, 0.387, 5.391], [1.715, 7.987, 4.611], [4.735, 6.214, 5.806], [4.277, 7.917, 8.822], [4.418, 2.06, 0.182], [7.942, 8.266, 6.201], [4.102, 5.656, 0.385], [9.275, 5.412, 4.696], [0.008, 8.207, 6.768], [2.901, 7.702, 5.376], [6.916, 2.524, 4.29], [9.112, 5.644, 6.214], [4.976, 0.554, 2.107], [4.273, 0.942, 8.584], [0.172, 2.187, 6.172], [8.976, 3.367, 3.128], [6.802, 4.842, 5.227], [4.311, 1.795, 4.682], [7.047, 7.111, 6.324], [1.202, 5.101, 2.539], [4.11, 1.703, 1.647], [5.703, 1.634, 4.777], [5.66, 7.308, 6.018], [2.907, 7.884, 8.45], [4.39, 4.975, 3.236], [3.892, 4.319, 4.492], [7.489, 1.663, 8.781], [2.776, 3.203, 6.998], [2.64, 5.084, 5.085], [0.95, 3.074, 5.185], [7.628, 2.556, 3.112], [3.819, 8.786, 5.405], [3.051, 0.877, 7.882], [4.076, 3.663, 7.607], [2.175, 0.134, 1.479], [1.79, 4.427, 9.124], [4.536, 4.35, 0.753], [3.57, 2.887, 3.995], [7.509, 2.561, 7.675], [1.091, 6.396, 8.019], [2.62, 1.429, 1.465], [1.327, 5.607, 3.976], [1.848, 4.014, 6.055], [1.633, 2.535, 1.543], [0.96, 9.251, 7.232], [7.25, 1.886, 1.925], [2.089, 0.987, 4.4], [7.766, 2.309, 0.722], [8.125, 2.571, 6.386], [5.027, 9.082, 8.828], [5.178, 8.624, 5.719], [3.395, 0.738, 4.921], [2.295, 1.934, 7.305], [1.996, 5.897, 1.729], [2.563, 5.656, 0.369], [6.517, 0.613, 2.065], [7.649, 3.458, 5.228], [2.301, 8.983, 7.807], [1.85, 2.396, 4.046], [4.336, 3.354, 9.066], [2.142, 6.788, 8.784], [4.458, 4.05, 2.126], [0.362, 6.878, 6.96], [0.707, 4.601, 6.848], [1.234, 9.226, 4.149], [1.005, 1.346, 6.935], [1.033, 4.974, 8.116], [5.136, 4.272, 7.017], [2.981, 8.405, 2.029], [9.049, 3.861, 4.562], [1.632, 6.982, 3.674], [2.074, 7.229, 2.33], [4.837, 6.777, 0.166], [9.11, 4.543, 2.169], [4.351, 8.65, 2.352], [7.478, 0.089, 5.423], [1.051, 2.679, 2.796], [5.212, 4.791, 5.605], [4.099, 2.844, 2.583], [7.507, 5.643, 6.431], [3.36, 6.371, 5.599]], "N": [[7.006, 7.535, 3.462], [8.44, 8.051, 0.704], [0.108, 9.183, 3.222], [4.791, 6.146, 3.256], [6.087, 7.071, 0.828], [8.092, 5.57, 2.31], [1.218, 3.267, 0.383], [7.815, 5.052, 9.113]], "Si": [[7.694, 9.107, 3.583], [5.587, 7.359, 2.53], [7.675, 5.994, 3.901], [7.704, 6.435, 0.859], [6.836, 9.159, 0.256], [8.803, 3.799, 0.532], [6.919, 4.428, 7.761], [0.548, 8.516, 1.664]]}}, "structure_relaxed_by_dft": {"cubic_cell_side_angstrom": 9.294, "positions_angstrom": {"C": [[6.108, 0.371, 5.427], [1.791, 7.975, 4.589], [4.812, 6.217, 5.808], [4.31, 7.92, 8.751], [4.026, 2.01, 0.356], [7.947, 8.253, 6.209], [4.1, 5.678, 0.404], [9.196, 5.419, 4.632], [0.017, 8.214, 6.744], [2.923, 7.686, 5.395], [6.953, 2.491, 4.284], [9.106, 5.657, 6.152], [5.019, 0.551, 2.216], [4.222, 0.932, 8.642], [0.209, 2.214, 6.171], [9.007, 3.341, 3.106], [6.799, 4.794, 5.261], [4.341, 1.787, 4.755], [7.071, 7.1, 6.338], [0.991, 5.256, 2.383], [4.206, 1.728, 1.84], [5.731, 1.62, 4.804], [5.691, 7.3, 6.036], [2.946, 7.861, 8.355], [4.343, 5.009, 3.302], [3.956, 4.313, 4.623], [7.456, 1.606, 8.742], [2.759, 3.203, 7.07], [2.853, 5.029, 5.346], [0.994, 3.111, 5.177], [7.672, 2.515, 3.107], [3.833, 8.777, 5.469], [3.039, 0.849, 7.877], [4.062, 3.636, 7.687], [2.249, 0.188, 1.336], [1.808, 4.41, 9.065], [4.523, 4.359, 0.795], [3.616, 2.899, 4.102], [7.505, 2.503, 7.649], [1.094, 6.393, 7.962], [2.786, 1.591, 1.257], [0.967, 5.807, 3.706], [1.87, 4.039, 6.063], [1.698, 2.607, 1.545], [0.95, 9.241, 7.199], [7.258, 1.861, 1.916], [2.133, 0.99, 4.427], [7.678, 2.299, 0.694], [8.167, 2.574, 6.381], [5.042, 9.111, 8.831], [5.192, 8.628, 5.78], [3.422, 0.732, 4.972], [2.28, 1.919, 7.339], [1.88, 5.993, 1.608], [2.558, 5.669, 0.329], [6.558, 0.566, 2.101], [7.676, 3.443, 5.214], [2.31, 8.959, 7.749], [1.908, 2.411, 4.07], [4.229, 3.375, 9.167], [2.179, 6.764, 8.685], [4.39, 4.092, 2.211], [0.371, 6.878, 6.897], [0.703, 4.622, 6.799], [1.28, 9.224, 4.16], [1.005, 1.356, 6.947], [1.029, 4.973, 8.066], [5.15, 4.232, 7.088], [2.959, 8.498, 1.983], [9.062, 3.865, 4.529], [1.585, 7.002, 3.619], [2.04, 7.308, 2.258], [4.847, 6.781, 0.13], [9.012, 4.497, 2.123], [4.368, 8.671, 2.349], [7.483, 0.064, 5.425], [1.113, 2.672, 2.788], [5.258, 4.769, 5.667], [4.146, 2.882, 2.705], [7.528, 5.633, 6.418], [3.404, 6.352, 5.635]], "N": [[7.002, 7.502, 3.458], [8.46, 8.02, 0.731], [0.143, 9.205, 3.213], [4.744, 6.188, 3.301], [6.103, 7.081, 0.79], [7.9, 5.441, 2.281], [1.186, 3.288, 0.382], [7.82, 5.028, 9.08]], "Si": [[7.734, 9.076, 3.579], [5.571, 7.358, 2.512], [7.549, 5.913, 3.876], [7.703, 6.398, 0.848], [6.861, 9.088, 0.303], [8.758, 3.75, 0.512], [6.914, 4.414, 7.76], [0.61, 8.569, 1.625]]}}, "run_times": ["melt and quenches on learned NEPs in LAMMPS, and an anneal on PET-MAD-S 1.6, 6 runs (97 to 104 atoms): 4,997 to 5,480 s each on 4 vCPUs (AMD EPYC).", "r²SCAN+rVV10 relaxation in VASP, 3 runs (97 to 104 atoms): 425 to 1,344 s each on 16 vCPUs (AMD EPYC).", "r²SCAN response to a field in VASP, with no result: 48 s on 16 vCPUs (AMD EPYC).", "r²SCAN+rVV10 elastic constants in VASP, 3 runs (97 to 104 atoms): 599 to 1,023 s each on 16 vCPUs (AMD EPYC).", "HSE06 levels in VASP, 2 runs (97 to 104 atoms): 71 to 227 s each on 16 vCPUs (AMD EPYC).", "r²SCAN optical spectrum in VASP, 2 runs (97 to 104 atoms): 265 to 329 s each on 16 vCPUs (AMD EPYC).", "r²SCAN response to a field in VASP (97 atoms): 2,366 s on 16 vCPUs (AMD EPYC).", "r²SCAN+rVV10 force constants in VASP (97 atoms): 438 s on 16 vCPUs (AMD EPYC)."]}